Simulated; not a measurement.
{"title": "Diffusion of Li through hexagonal NbN, by Nb vacancies", "series": ["Guests in hexagonal NbN, on the Nb site", "Li in conducting nitrides, on a metal's site"], "method": "Plane-wave PAW DFT in our DFT code, in a neutral periodic cell of the ideal crystal, of fixed size, at 0 K, with no zero-point energy or spin–orbit coupling. The learned potential PET-OMat-S 1.0 proposed starting structures, and gives none of the values. r²SCAN relaxed them with quicker settings: a 2×2×2 k-mesh, a smearing of 0.2 eV, coarser grids, larger cores for a host's late metals, and plane waves that fade out around 390 eV. r²SCAN's energies are single points at those structures, on a 6×6×6 mesh (interpolated from a coarser one) with that cutoff at 510 eV and a search for lower electronic and magnetic states, and are extrapolated from a smearing of 0.1 eV to none. PBEsol, RPBE and optB86b-vdW gave single points on the coarse mesh, with spin only where r²SCAN has moments and with those structures stretched to each one's own lattice, and take r²SCAN's correction for the mesh.", "search": "The potential found 9 forms and tried 38 paths between them. r²SCAN then made 13 relaxations, screened the saddles that could matter by single points, and made 8 climbing-image elastic bands, from bent starts. No saddle's vibrations were calculated. The search allows one vacancy, within 5.2 Å of the guest, and at most one host atom on a wrong site, so it leaves out clusters of vacancies. This is diffusion through the perfect lattice, while in a real film grain boundaries are often much faster.", "definitions": "The migration barrier is the highest saddle of the lowest path found on which the guest can travel without end, over the defect's lowest form. The pair has to travel as a whole, so the vacancy must also get round the guest, or leave it and come back. A binding energy is positive where the two attract. The activation energies are the highest saddle over the lone guest on its site, with and without the cost of making the vacancy, and hold at low temperature while few guests are paired. But where a vacancy costs less than the binding energy, most guests on these sites are paired in equilibrium, so the one with equilibrium vacancies counts from the pair, and equals the migration barrier. Clusters aren't allowed for. A guest that prefers another sort of site has to pay that difference too. A removed host atom goes to a reservoir at either of two limits. Each is where the host meets that pure element (body-centred cubic Nb; N₂ gas) or, if that comes first, where the other element's vacancies cost nothing. Each method has its own limits, which are named as in r²SCAN. These are outer bounds, which ignore antisites, the host's other compounds and any that the guest would form. A relaxation volume is by how much the defect would swell the crystal at a fixed shape (which the bulk modulus also assumes), and directions are on the conventional cell's three axes.", "known_errors": "Against measurements, the main method's activation energies with equilibrium vacancies, taken at a pure element's chemical potential or midway between the two and not at these records' narrower limits, were 51% off on average (2.25 eV, and at worst 101% too high, for Mo in MoSi₂) for 10 cases in TiC, ZrC, NbC, NiAl, MoSi₂, TiSi₂, CoSi₂ and TiN, and 9 were too high. That misses our mark for the values. The other functionals erred alike. The cell's size and the search's limits explain a part. The rest, which wasn't tested, is probably that real samples are off stoichiometry, and diffuse by clusters of defects or along boundaries. So diffusion in a real film may be many decades faster. The barrier wasn't checked apart from the other terms. In tests, a final mesh 1.6 times as dense moved 9 barriers by 0.01 eV on average (0.4% of their size, and 0.03 eV at most), and 21 vacancies' formation energies by 0.03 eV on average (1.4% of their size, and 0.13 eV at most). Cells of twice the size moved 14 barriers by 0.09 eV on average (3.0% of their size, and 0.39 eV at most), and 12 vacancies' formation energies by 0.07 eV on average (2.3% of their size, and 0.29 eV at most). VASP in our DFT code's place moved 7 barriers by 0.01 eV on average (0.3% of their size, and 0.02 eV at most), and 4 vacancies' formation energies by 0.01 eV on average (0.3% of their size, and 0.02 eV at most). The search can miss a lower path or form. Of 53 routes that a test searched again, twice as hard and with other potentials, 4 ended with a saddle or a resting form over 0.1 eV lower, and 2 with one that much higher, by up to 23% of the barrier. Binding energies are less sure in proportion. The denser mesh moved 7 of them by 0.03 eV on average (9% of their size, and 0.06 eV at most), and the larger cells moved 10 by 0.04 eV (10%, and 0.14 eV at most).", "host": {"name": "hexagonal NbN", "structure": "WC type", "space_group": "P-6m2 (187)", "r²SCAN lattice constants, Å": [2.953, 2.953, 2.876], "r²SCAN bulk modulus, GPa": 332, "supercell": "128 sites, at least 11.5 Å from their images", "formation energy, eV per atom": {"r²SCAN": -1.33, "PBEsol": -1.33, "RPBE": -0.95, "optB86b-vdW": -1.34}, "r²SCAN mean Bader charges, e": {"Nb": 1.59, "N": -1.59}, "r²SCAN chemical potentials, in eV from the pure elements'": {"Nb-rich": {"Nb": 0.0, "N": -2.66}, "N-rich": {"Nb": -2.66, "N": 0.0}}}, "values": {"migration barrier, eV": {"r²SCAN": 2.05, "PBEsol": 2.21, "RPBE": 1.98, "optB86b-vdW": 2.16}, "vacancy's formation energy, eV": {"against pure Nb": {"r²SCAN": 3.69, "PBEsol": 3.69, "RPBE": 3.07, "optB86b-vdW": 3.71}, "Nb-rich": {"r²SCAN": 3.69, "PBEsol": 3.69, "RPBE": 3.07, "optB86b-vdW": 3.71}, "N-rich": {"r²SCAN": 1.03, "PBEsol": 1.03, "RPBE": 1.17, "optB86b-vdW": 1.04}}, "activation energy with equilibrium vacancies, eV": {"Nb-rich": {"r²SCAN": 5.19, "PBEsol": 5.4, "RPBE": 4.5, "optB86b-vdW": 5.35}, "N-rich": {"r²SCAN": 2.53, "PBEsol": 2.74, "RPBE": 2.59, "optB86b-vdW": 2.68}}, "binding energy of the lowest pair, eV": {"r²SCAN": 0.55, "PBEsol": 0.5, "RPBE": 0.55, "optB86b-vdW": 0.53}, "activation energy at a fixed concentration of vacancies, eV": {"r²SCAN": 1.5, "PBEsol": 1.71, "RPBE": 1.42, "optB86b-vdW": 1.63}, "r²SCAN binding energy of a pair 5.11 Å apart, partly with the quicker settings, eV": -0.05, "the path's highest hop that moves the guest": {"in which": "the guest moves 2.61 Å", "its top over the lowest pair, eV": {"r²SCAN": 0.39, "PBEsol": 0.43, "RPBE": 0.4, "optB86b-vdW": 0.43}}, "directions": "That barrier is for travel within the (0 0 1) plane or any equivalent. A vacancy that goes further than 5.2 Å from the guest wasn't tried, and might open more directions at that barrier.", "migration barrier in all three dimensions (an upper bound), eV": {"r²SCAN": 3.94, "PBEsol": 3.89, "RPBE": 3.67, "optB86b-vdW": 3.83}, "agreement": "r²SCAN, PBEsol, RPBE and optB86b-vdW put the migration barrier from 1.98 to 2.21 eV, a spread of 11% of r²SCAN's value."}, "rates": {"about": "Each is log₁₀ of a rate in s⁻¹, as ν exp(−E/kT) with that functional's energy. ν is 6.4 THz, the frequency in a sine-shaped well of the limiting hop's r²SCAN height, length and mass. That leaves out the entropy and the number of equivalent hops, which can add two or more decades, and an error of 0.1 eV is 0.75 decades at 400 °C.", "one pair's passages over the highest saddle": {"100 °C": {"r²SCAN": -14.9, "PBEsol": -17.1, "RPBE": -13.9, "optB86b-vdW": -16.4}, "400 °C": {"r²SCAN": -2.5, "PBEsol": -3.7, "RPBE": -2.0, "optB86b-vdW": -3.4}, "800 °C": {"r²SCAN": 3.2, "PBEsol": 2.4, "RPBE": 3.5, "optB86b-vdW": 2.7}}}, "the lowest form, in r²SCAN": {"form": "The guest is on a site of Nb, 0.17 Å from its centre. Empty site: Nb (2.8 Å from the guest).", "guest's nearest atoms' distances, Å": {"N": [2.17, 2.17, 2.3, 2.31, 2.42, 2.43], "Nb": [2.74, 2.8, 2.8]}, "guest's Bader charge, e": 0.88, "guest's Bader volume, Å³": 3.1, "guest's moment, μB": 0.0, "relaxation volume, Å³": -7.7, "atoms around the guest (x y z from it, Å)": "N 1.26 -0.92 -1.51; N 1.26 -0.92 1.51; N -0.15 1.78 -1.45; N -0.15 1.78 1.46; N -1.72 -0.88 -1.46; N -1.72 -0.88 1.47; Nb 1.31 -2.40 0.00; Nb -0.18 0.00 -2.79; Nb -0.18 0.00 2.80; Nb 1.32 2.55 0.00; Nb -1.64 -2.53 0.00; Nb -1.61 2.56 0.00; Nb -3.11 -0.02 0.00"}, "the highest saddle, in r²SCAN": {"on a hop in which": "an atom of Nb moves 1.6 Å", "that atom's nearest atoms' distances, Å": {"N": [2.06, 2.06, 2.18, 2.18], "Li": [2.58]}, "guest's nearest atoms' distances, Å": {"N": [2.08, 2.08, 2.25, 2.25, 2.53, 2.54], "Nb": [2.58, 2.64, 2.7]}, "guest's Bader charge, e": 0.85, "guest's Bader volume, Å³": 2.8, "guest's moment, μB": 0.02, "relaxation volume, Å³": -7.8, "atoms around the guest (x y z from it, Å)": "N 1.19 -0.88 -1.46; N 1.19 -0.88 1.46; N -0.31 1.68 -1.46; N -0.31 1.68 1.47; N -1.87 -0.87 -1.47; N -1.87 -0.87 1.48; Nb -2.51 0.60 0.00; Nb 2.64 0.00 0.00; Nb 1.02 2.50 0.00; Nb 1.15 -2.54 0.00; Nb -0.34 0.00 -2.80; Nb -0.34 0.00 2.81; Nb -1.83 -2.47 0.00; N 2.60 1.72 -1.42; N 2.60 1.72 1.42"}, "path": {"about": "Energies here are r²SCAN's with the quicker settings, over form A, which is the lowest with the final ones. These hops can be repeated without end, and each round advances the guest by 2.56 Å along [1 -1 0] on average.", "forms": {"A": {"energy, eV": 0.0, "form": "The guest is on a site of Nb, 0.17 Å from its centre. Empty site: Nb (2.8 Å from the guest)."}, "B": {"energy, eV": 1.52, "form": "The guest is on a site of Nb, 0.5 Å from its centre. Empty or shared sites: Nb (3.4 Å from the guest), Nb (3.4 Å from the guest). An atom of Nb (2.4 Å from the guest) lies off the sites, 2.08 Å from an atom of N."}}, "hops": [{"from": "A", "to": "B", "in which": "an atom of Nb moves 1.6 Å", "top, eV": 2.02}, {"from": "B", "to": "A", "in which": "an atom of Nb moves 1.6 Å", "top, eV": 2.02}, {"from": "A", "to": "A", "in which": "an atom of Nb moves 2.7 Å", "top, eV": 2.06}, {"from": "A", "to": "A", "in which": "the guest moves 2.61 Å", "top, eV": 0.4}]}, "run_times": ["r²SCAN relaxation of the perfect supercell, in our DFT code (128 atoms): 78 s on 16 vCPUs (AMD EPYC).", "r²SCAN single points at the full cutoff, on the fine mesh with a search for lower electronic states, and on the coarse mesh, in our DFT code, 8 runs (127 to 128 atoms): 542 to 4,290 s each on 16 vCPUs (AMD EPYC, Intel Xeon).", "single points in PBEsol, RPBE, optB86b-vdW, in our DFT code, 4 runs (127 to 128 atoms): 111 to 6,534 s each on 8 vCPUs (AMD EPYC, Intel Xeon).", "relaxations of a reference crystal or molecule in each functional, in our DFT code, 8 runs (1 to 2 atoms): 4 to 19 s each on 8 vCPUs (AMD EPYC).", "a search for forms and paths with the learned potential PET-OMat-S 1.0, which only proposes structures (127 atoms): 408 s on 8 vCPUs (Intel Xeon).", "a stretch of the search for the lowest path, which is many r²SCAN relaxations and elastic bands, in our DFT code, 4 runs (127 atoms): 664 to 4,466 s each on 16 vCPUs (Intel Xeon).", "a search for single sites' forms with the learned potential PET-OMat-S 1.0, which only proposes structures, 2 runs (127 to 128 atoms): 52 to 329 s each on 4 vCPUs (AMD EPYC, Intel Xeon).", "r²SCAN relaxations of one site, in our DFT code, 2 runs (127 to 128 atoms): 106 to 107 s each on 8 vCPUs (AMD EPYC, Intel Xeon)."]}